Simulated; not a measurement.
{"formula": "Mo2CoRh", "space_group": "Pmmm", "property": "Bader charges", "method": {"name": "r²SCAN, with Bader's analysis of the density", "program": "our DFT code", "known_error": "In our tests on over 100 crystals, our DFT code's and VASP's mean charges of an element differed by 0.01 e in the median, and by about 0.3 e at most, in perchlorates, where our DFT code's match a calculation with all the electrons."}, "notes": ["A Bader charge is not an oxidation state: in a salt it's usually smaller, and in an alloy it also counts how the atoms share the space.", "Our own script averages the atoms' charges, and gives any maximum of the density on a bond between two like atoms of a non-metal or metalloid to those atoms.", "Electrons between the atoms, as in an electride, count as an atom's unless the density has a maximum there.", "The remaining notes are on the crystal's structure and ground state.", "r²SCAN puts the magnetic metals Cr, Fe and Co too low in energy beside many of their compounds, so one that has been made can seem unstable, most of all where that element is among its competing phases.", "r²SCAN can give a metal moments that are too large, or that the real one lacks, and can choose the wrong order."], "values": {"mean_charges_e": {"Mo": 0.53, "Co": -0.26, "Rh": -0.8}, "mean_basin_volumes_Å3": {"Mo": 13.8, "Co": 11.9, "Rh": 15.9}}, "structure": {"cell": {"a": 2.711, "b": 3.789, "c": 5.385}, "sites": [["Mo", "2q", 0, 0, 0.2393], ["Co", "1f", 0.5, 0.5, 0], ["Rh", "1h", 0.5, 0.5, 0.5]], "relaxed_in": "r²SCAN", "starting_structure": "a calculated one from the Alexandria database"}, "ground_state": {"method": "r²SCAN", "program": "our DFT code", "energy_above_hull_meV_per_atom": 81, "magnetic_order": "antiferromagnetic"}, "run_times": {"this_property": ["Our DFT code, r²SCAN single point with Bader charges (8 atoms, 864 k-points, spin-polarised): 36 s on 16 vCPUs (Intel Xeon)."]}}